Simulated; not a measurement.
{"formula": "Zr3Co6Si5", "space_group": "Pmmn", "property": "plasma frequency and Fermi velocity", "method": {"name": "r²SCAN", "program": "The DFT code and BoltzTraP2 26.3.1", "known_error": "In our tests on 28 metals, its plasma frequencies missed the measured ones by 13% in the median and were mostly too high, most of all in the magnets Fe and FeSn, at 1.7 and 2.6 times the measured."}, "notes": ["BoltzTraP2 interpolated the bands from 678 irreducible k-points. The sums over the Fermi surface are at 300 K, without spin–orbit coupling. The plasma frequency is Drude's, unscreened. All electrons are taken to have one mean free path λ, which isn't calculated. Correlations that make electrons heavier are left out.", "These are the figures of the magnetic order that is given, and can change much with that order.", "The remaining notes are on the crystal's structure and ground state.", "r²SCAN puts the magnetic metals Cr, Fe and Co too low in energy beside many of their compounds, so one that has been made can seem unstable, most of all where that element is among its competing phases.", "r²SCAN can give a metal moments that are too large, or that the real one lacks, and can choose the wrong order."], "structure": {"origin_choice": 2, "cell": {"a": 3.799, "b": 11.479, "c": 8.504}, "sites": [["Zr", "2a", 0.25, 0.25, 0.2489], ["Zr", "4e", 0.25, 0.5604, 0.256], ["Co", "2b", 0.25, 0.75, 0.0728], ["Co", "2b", 0.25, 0.75, 0.4775], ["Co", "4e", 0.25, 0.087, 0.5095], ["Co", "4e", 0.25, 0.5651, 0.9156], ["Si", "2a", 0.25, 0.25, 0.6869], ["Si", "4e", 0.25, 0.1302, 0.9704], ["Si", "4e", 0.25, 0.5918, 0.6414]], "relaxed_in": "r²SCAN", "starting_structure": "a calculated one from the Alexandria database"}, "values": {"plasma_frequency_eV": 1.55, "rms_fermi_velocity_1e5_m_per_s": 2.01, "resistivity_times_mean_free_path_1e-16_ohm_m2": 46.0, "lowest_plasma_frequency_eV": 0.75, "highest_plasma_frequency_eV": 2.19, "resistivity_times_mean_free_path_along_best_axis_1e-16_ohm_m2": 27.0, "resistivity_times_mean_free_path_along_worst_axis_1e-16_ohm_m2": 143, "spin_polarisation_of_current_percent": 14}, "ground_state": {"method": "r²SCAN", "program": "dft", "energy_above_hull_meV_per_atom": 28, "magnetic_order": "ferrimagnetic"}, "notes_on_the_results": {"notes": ["The plasma frequency is 2.19 eV along a, 1.37 along b and 0.75 along c, with a root mean square of 1.55.", "The resistivity times λ is 27.0 × 10⁻¹⁶ Ω m² along a, 47.0 along b and 143 along c, with a harmonic mean of 46.0.", "The mean plasma frequency is 1.17 eV for the majority spin and 1.02 eV for the minority spin, which add in squares. In these sums the two spins have 0.09 and 0.21 states per eV and atom, with root-mean-square velocities of 2.71 and 1.59 × 10⁵ m/s. With one relaxation time, the current's spin polarisation is 14%, in favour of the majority spin."]}, "run_times": {"this_property": ["r²SCAN single point with band energies, 12 runs (28 atoms, 216 k-points, spin-polarised): from 58 s (bands at 46 k-points) to 4.1 min (bands at 160 k-points) on 16 vCPUs, summing to 34 min.", "BoltzTraP2, band interpolation and Boltzmann transport, 4 runs (28 atoms): from 3 s (23 bands, 46 irreducible k-points) to 6 s (23 bands, 678 irreducible k-points) on 4 vCPUs (AMD EPYC), summing to 16 s.", "Together these used 9.1 vCPU-hours."]}}